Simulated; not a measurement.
{"formula": "Y3Pd2Ag3", "space_group": "P-62m", "property": "orbital make-up of the electronic states", "method": {"name": "r²SCAN, with Löwdin's projections of the states", "program": "our DFT code", "known_error": "In our tests on 61 crystals, our DFT code and VASP agreed within 0.05 eV on a centre and 1 point on a share nine times in ten, but another choice of orbitals often changes a share by 10 to 60% of itself, and typically moves a centre by 0.1 eV, or by 0.3 for an early metal's d and 0.7 for a metal's p."}, "notes": ["Our DFT code projects the states on free atoms' orbitals, made orthogonal by Löwdin's method, and our own script averages over energy, so counts and shares are approximate.", "A shell's centre is the mean energy of the middle 80% of its filled states, over all its element's atoms, and its marks are the means around their 10% and 90% points. Its count includes its share of the bonds, so a formally empty shell has one too.", "Energies are from the Fermi level, and states are counted down to −12 eV, or −17 for Y 4d. A shell may have gaps between its marks, so its centre is a mean and needn't be a level. Weight in a distant band can pull a mark far out, and the centre too.", "Densities of states are of both spins, and are converged to about 5%, except beside narrow peaks and in dips. Those at the Fermi level are averaged over about 0.1 eV, so beside a steep edge they take in its tail.", "The rest of the states lies in shells that aren't named, such as most elements' outer s, or in no orbital, as between the atoms. Most metals' empty p shells aren't projected on, so their neighbours' counts and shares take in part of that weight.", "The d shell of Y is wide enough to take in part of the neighbours' states, so its weight in the filled states and at the Fermi level can be too high."], "values": {"filled_shells": {"Y 4d": {"electrons_per_atom": 2.0, "centre_eV": -2.43, "lower_mark_eV": -5.1, "upper_mark_eV": -0.3}, "Pd 4d": {"electrons_per_atom": 9.3, "centre_eV": -3.56, "lower_mark_eV": -4.7, "upper_mark_eV": -2.8}, "Ag 4d": {"electrons_per_atom": 9.8, "centre_eV": -5.1, "lower_mark_eV": -5.7, "upper_mark_eV": -4.0}}, "states_at_the_fermi_level_per_eV_per_atom": 0.69, "mean_states_per_eV_per_atom_in_ranges_from_the_fermi_level": {"−1.5 to 0 eV": 0.39, "−0.3 to 0 eV": 0.5, "0 to 0.3 eV": 0.77, "0 to 1.5 eV": 0.73}, "shares_at_the_fermi_level_percent": {"Y 4d": 63, "Pd 4d": 4, "Ag 4d": 3, "the rest": 31}, "states_at_the_fermi_level_per_eV_per_atom_of_its_element": {"Y 4d": 1.15, "Pd 4d": 0.12, "Ag 4d": 0.047}}, "structure": {"cell": {"a": 7.384, "c": 3.688}, "sites": [["Y", "3f", 0.4067, 0, 0], ["Pd", "2d", "1/3", "2/3", 0.5], ["Ag", "3g", 0.7722, 0, 0.5]], "relaxed_in": "r²SCAN", "starting_structure": "a calculated one from the Alexandria database"}, "ground_state": {"method": "r²SCAN", "program": "our DFT code", "energy_above_hull_meV_per_atom": 11, "magnetic_order": "none"}, "notes_on_the_results": {"notes": ["Within 1.5 eV of the Fermi level the density of states, per eV and atom and averaged over about 0.1 eV, is highest (0.99) at the upper end of that range. Within 1.5 eV of the Fermi level it is lowest (0.33) at −1.30 eV."]}, "run_times": {"this_property": ["Our DFT code, r²SCAN single point with density of states (8 atoms, 360 k-points, 2,178-point k-mesh for the density of states): 24 s on 16 vCPUs (AMD EPYC)."]}}